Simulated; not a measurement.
{"formula": "Li3Pb2PaSe6", "space_group": "C2/m", "property": "electric field gradients and quadrupole couplings", "method": {"name": "r²SCAN+rVV10", "program": "dft", "known_error": "In our tests on 74 crystals, 83 quadrupole couplings of various elements lay typically 10% from the measured ones, and within 25% four times in five, though small ones can be far off."}, "notes": ["The gradients are for atoms at rest. Vzz is the tensor's principal value of largest size. A coupling is the size of eQVzz/h, for the isotope's tabulated quadrupole moment Q (Stone, IAEA, INDC(NDS)-0833, 2021). A site's number counts its element's sites in the structure's order. The gradients are calculated with harder PAW data than usual, which can change the gradients at elements other than Pa by about a tenth.", "Spin–orbit coupling is left out, which can move the gradients at and beside Pb and Pa. In our tests it moved some heavy elements' by next to nothing, and Bi's in Bi₂Se₃ by over half.", "The remaining notes are on the crystal's structure and ground state.", "Few compounds of Pa have been made, so a missing competing phase is likelier than usual.", "Without spin–orbit coupling, the gap in r²SCAN+rVV10 of a compound of Pb, Bi or Po can be far wider than the real one, as it is in PbTe and Bi₂Te₃.", "With spin–orbit coupling a gap in r²SCAN+rVV10 is usually too narrow, so it needn't be nearer the real one than the gap without."], "caution": "Some of these results are doubtful; see the notes after them.", "structure": {"cell": {"a": 7.272, "b": 12.708, "c": 6.823, "beta": 110.58}, "sites": [["Li", "2a", 0, 0, 0], ["Li", "4g", 0, 0.3437, 0], ["Pb", "4h", 0, 0.1691, 0.5], ["Pa", "2d", 0, 0.5, 0.5], ["Se", "4i", 0.2729, 0, 0.752], ["Se", "8j", 0.2395, 0.3471, 0.7632]], "relaxed_in": "r²SCAN+rVV10", "starting_structure": "a calculated one from the Alexandria database"}, "values": {"sites": {"Li1": {"Vzz_1e21_V_per_m2": 0.08, "asymmetry": 0.14, "isotope": "7Li", "quadrupole_coupling_size_MHz": 0.077, "highest_NQR_line_MHz": 0.039}, "Li2": {"Vzz_1e21_V_per_m2": -0.055, "asymmetry": 0.28, "isotope": "7Li", "quadrupole_coupling_size_MHz": 0.053, "highest_NQR_line_MHz": 0.027}, "Pb": {"Vzz_1e21_V_per_m2": 1.54, "asymmetry": 0.84}, "Pa": {"Vzz_1e21_V_per_m2": -2.65, "asymmetry": 0.91, "Vzz_axis": "towards a neighbouring Se"}, "Se1": {"Vzz_1e21_V_per_m2": -8.02, "asymmetry": 0.19}, "Se2": {"Vzz_1e21_V_per_m2": -7.47, "asymmetry": 0.18}}}, "ground_state": {"method": "r²SCAN+rVV10", "program": "dft", "energy_above_hull_meV_per_atom": 11, "magnetic_order": "none"}, "notes_on_the_results": {"notes": ["Where the asymmetry is near 1, Vzz's sign and axis say little."]}, "run_times": {"this_property": ["r²SCAN+rVV10 single point with electric field gradients (12 atoms, 135 k-points, 800 eV cutoff): 54 s on 16 vCPUs (Intel Xeon)."]}}